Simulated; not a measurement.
{"formula": "TlMnNpCl6", "space_group": "P-31c", "property": "band gap", "method": {"name": "HSE06, without phonons or spin–orbit coupling", "program": "dft", "known_error": "We have no test on such magnets, and in our tests on four magnetic dioxides of actinides HSE06 missed the measured gap by 0.3 eV on average."}, "notes": ["Spin–orbit coupling, which is left out, may narrow this gap.", "In our tests on 202 insulators with thallium, it took 0.15 eV off the gap in the median, and up to 1.0.", "Excitations within a partly filled d shell can absorb light far below this gap.", "Coordinates of k are in the reciprocal axes of the conventional cell.", "The remaining notes are on the crystal's structure and ground state.", "A partly filled 5f shell has several states in r²SCAN, and a calculation can end in one that is up to 0.1 eV per atom above the lowest, with another gap and another ranking of the magnetic orders.", "The ground state's moments on neptunium are the spins alone, without the orbital moments that spin–orbit coupling brings. The real moments on neptunium, and their order, may be quite different, or they may vanish.", "r²SCAN puts the filled 5f levels of neptunium too high and the empty ones too low, so the real gap may be much wider than r²SCAN's, as it was by 1.5 to 2 eV in our tests of three dioxides.", "r²SCAN+U+rVV10 can choose the wrong magnetic order, or give one to a crystal that really has none."], "caution": "The crystal's structure or ground state is in some doubt; see the notes after the results.", "structure": {"cell": {"a": 6.922, "c": 13.164}, "sites": [["Tl", "2b", 0, 0, 0], ["Mn", "2c", "1/3", "2/3", 0.25], ["Np", "2d", "2/3", "1/3", 0.25], ["Cl", "12i", 0.0218, 0.3848, 0.1363]], "relaxed_in": "r²SCAN+U+rVV10 (U = 1.7 eV on Mn)", "starting_structure": "a calculated one from the Alexandria database"}, "values": {"band_gap_eV": 3.67, "gap_type": "direct", "valence_top_at": "M", "conduction_bottom_at": "M", "least_direct_gap_eV": 3.67, "band_gap_with_spin_orbit_eV": null, "sizes_of_the_largest_moments_within_atomic_spheres_μB": {"Mn": 4.5, "Np": 3.69}}, "ground_state": {"method": "r²SCAN+U+rVV10", "program": "dft", "energy_above_hull_meV_per_atom": 82, "band_gap_eV": 1.88, "band_gap_with_spin_orbit_eV": 1.71, "magnetic_order": "ferrimagnetic"}, "notes_on_the_results": {"notes": ["Both edges belong to the minority spin.", "The valence bands are as high at a point near k = (0.17, −0.06, 0.11), to within 0.01 eV.", "HSE06 with spin–orbit coupling isn't set up here for magnets. The change that the coupling makes in r²SCAN+U+rVV10 would leave a gap of 3.50 eV, but what it does to this partly filled shell there needn't hold in HSE06.", "The remaining notes are on the crystal's structure and ground state.", "A distortion to a lower symmetry strains the crystal by up to 1.2% and shifts atoms by up to 0.06 Å, which is averaged out in the structure that is given."]}, "run_times": {"this_property": ["HSE06 single point with band energies, 2 runs (18 atoms, 18 k-points, bands at 9 k-points, spin-polarised): 7.9 to 14 min each on 32 vCPUs (Intel Xeon).", "PBEsol+U single point, 2 runs (18 atoms, 6 k-points, spin-polarised): 23 s to 4.3 min each on 4 vCPUs (Intel Xeon).", "PBEsol+U search for the lowest filling of the orbitals (18 atoms, 6 k-points, spin-polarised, light settings): 2.6 min on 4 vCPUs (Intel Xeon).", "Together these used 12 vCPU-hours."]}}